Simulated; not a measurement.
{"title": "As (adatom) + Si (top layer) → As (top layer) + Si (adatom), on Si(001)-2×1, strained by −1.5% in its plane, with its path", "sort": "an adatom's exchange into the top layer", "process": "epitaxy on Si from the vapour, or its doping, pretreatment or contamination", "equation": "As (adatom) + Si (top layer) → As (top layer) + Si (adatom)", "surface": "Si(001)-2×1, strained by −1.5% in its plane: rows of dimers, eight to a cell. It is clean. Before the step it holds one adatom, in the lowest place that was found outside the top layer. The displaced atom ends wherever the lowest path that was found leaves it, which needn't be its own lowest place.", "series": [{"series": "an adatom's exchange into the top layer, as the strain changes (dopant: As; crystal: Si; face: (001)-2×1; cover: none)", "what_changes": "the strain", "here": "strained by −1.5% in its plane"}, {"series": "an adatom's exchange into the top layer, as the dopant changes (crystal: Si; face: (001)-2×1; cover: none; strain: strained by −1.5% in its plane)", "what_changes": "the dopant", "here": "As"}], "method": {"slab": "The slab has 7 atomic layers, and was built, before its strain, at the bulk's r²SCAN+rVV10 lattice constants. Its lowest two layers are held, as is the underside's ending of H. The top's reconstruction and cover were chosen, and weren't tested against others. For this record DFT relaxed all but the 64 held atoms of the slab's 145 (Si₁₁₂AsH₃₂), in a periodic cell of 15.14 by 15.14 Å at 90° (2.29 nm²) that is 22.5 Å high.", "dft": "Plane-wave PAW DFT in our DFT code, with a cutoff of 510 eV (around which the plane waves fade out), the single k-point (0.25, 0.25), Gaussian smearing of 0.02 eV and a dipole correction. Structures were converged on r²SCAN+rVV10's own forces, to 0.03 eV/Å unless a doubt says otherwise, by our optimiser, in which a learned potential only chooses the next point. Each energy is then a single point with a search for lower electronic states, magnetic ones included. The values in HSE06-D3(BJ), rev-vdW-DF2 and RPBE are such single points on r²SCAN+rVV10's structures, and not those methods' own minima or saddles. RPBE has no dispersion term, so can put a state that dispersion binds, as it does a large adsorbed molecule, far too high.", "search": "Paths were searched with the potential PET-MAD (PET-MAD-S 1.6, learned from r²SCAN without spin), with D3(BJ) added. It relaxed 32 chains of images to 8 given ends, and found 28 paths, repeats included. 4 of the lowest paths were then tried in DFT. The record gives one that runs downhill from the gas if there is one, and otherwise the lowest, preferring those without side reactions. Each saddle has a negative curvature in DFT, and was followed down on both sides. A lower path, or another reaction altogether, may exist.", "zero_point_terms": "They are harmonic, from the vibrations of 6 atoms at and around the reacting bonds, with all the others held. Each is for r²SCAN+rVV10's own states, and needn't suit a method whose value is between others. ", "warnings": "The optimiser's points go through the program's interface for dynamics, which can warn of a trajectory's energy whenever the search jumps to an unrelated structure. A real change of electronic state at a given structure shows against its single point, and is then listed as a doubt."}, "known_errors": ["This sort of step hasn't been checked against measurements. Where 17 of our saddles' energies from the gas were set against experiments, mostly for small molecules on silicon and metals, r²SCAN+rVV10 was off by 0.38 eV on average (70% of their mean size), and too low in 16. On the same structures the error was 0.30 eV (55%) in rev-vdW-DF2, 0.28 eV (51%) in RPBE.", "In 94 random steps of this kind, a second search with two to four times the tries found a path more than 0.1 eV lower, or one with no barrier, in 6, where barriers averaged 1.0 eV. Six slower ones hadn't ended, and neither search can find a mechanism that wasn't among its routes.", "On our structures, mostly of non-metals, VASP's single points repeated 133 of r²SCAN+rVV10's barriers to 0.008 eV on average (1% of their mean size), and 159 reaction energies to 0.012 eV (1%). A finer k-mesh moved such values by under 0.01 eV on average (under 1%), and by 0.17 eV at most.", "Energies are electronic ones, extrapolated to no smearing, with no zero-point, thermal or entropy terms and no spin–orbit coupling. They hold for this slab and coverage, and the slab's size wasn't varied for this case."], "doubts": ["Some of these results are doubtful; see the notes after them."], "reacting_bonds": {"site_and_mechanism": "the As adatom takes a top Si atom's place, and pushes it out onto the surface"}, "outcome": "4 saddles were found on the path.", "values": [{"quantity": "barrier", "definition": "The energy of saddle 1 less that of the surface before the step. It's the path's largest rise from a minimum to a later saddle.", "eV": {"r²SCAN+rVV10": 1.1, "HSE06-D3(BJ)": 1.02, "rev-vdW-DF2": 0.88, "RPBE": 0.96}, "agreement": "The slab's 3 methods with dispersion span 0.22 eV, or 20% of r²SCAN+rVV10's value.", "zero_point_term_to_add_eV": {"r²SCAN+rVV10": -0.02}}, {"quantity": "reverse barrier", "definition": "The energy of saddle 1 less that of the path's end. It's the largest such rise on the way back from the path's end.", "eV": {"r²SCAN+rVV10": 1.04, "HSE06-D3(BJ)": 0.8, "rev-vdW-DF2": 0.9, "RPBE": 0.98}, "agreement": "The slab's 3 methods with dispersion span 0.24 eV, or 23% of r²SCAN+rVV10's value.", "zero_point_term_to_add_eV": {"r²SCAN+rVV10": -0.02}}, {"quantity": "reaction energy", "definition": "The energy of the path's end less that of the surface before the step. It's negative where the step releases energy. The product is the minimum in which this path ends, and may not be the lowest.", "eV": {"r²SCAN+rVV10": 0.06, "HSE06-D3(BJ)": 0.22, "rev-vdW-DF2": -0.02, "RPBE": -0.02}, "agreement": "The slab's 3 methods with dispersion lie on both sides of zero, and span 0.24 eV.", "zero_point_term_to_add_eV": {"r²SCAN+rVV10": -0.01}}, {"quantity": "reaction energy to the lowest product found", "definition": "The same equation's energy, to the lowest product of a separate search over sites and conformers, which a learned potential proposed and DFT relaxed. No path to that product was calculated. This case's series take this value. In it Si12 is bonded to Si11, Si15 and Si27; As145 is bonded to Si24, Si28 and Si11.", "eV": {"r²SCAN+rVV10": -0.41, "HSE06-D3(BJ)": -0.39, "rev-vdW-DF2": -0.36, "RPBE": -0.34}, "agreement": "The slab's 3 methods with dispersion agree on the sign, and span 0.05 eV, or 12% of r²SCAN+rVV10's value. RPBE, without dispersion, has the same sign as r²SCAN+rVV10."}], "rate_constants": {"about": "log₁₀ of rates in s⁻¹ over one saddle at one site, by harmonic transition-state theory. Each takes its method's energies, and r²SCAN+rVV10's quantum vibrations of the atoms that the zero-point terms cover, with those under 50 cm⁻¹ raised to that. The spread is that of the methods with dispersion. It isn't the whole error, since tunnelling, other paths, anharmonic motion and the other atoms' entropy are left out. None is given where a barrier is too low for the theory, or from a molecule that the method binds by under 3kT. They haven't been checked against measurements, and aren't rates of growth or etching.", "tables": [{"of": "From the surface before the step over saddle 1.", "rates": [{"celsius": 400, "log10_per_second": {"r²SCAN+rVV10": 4.8, "HSE06-D3(BJ)": 5.4, "rev-vdW-DF2": 6.5, "RPBE": 5.9}, "spread_in_decades": 1.7}, {"celsius": 600, "log10_per_second": {"r²SCAN+rVV10": 6.7, "HSE06-D3(BJ)": 7.2, "rev-vdW-DF2": 8.0, "RPBE": 7.6}, "spread_in_decades": 1.3}, {"celsius": 800, "log10_per_second": {"r²SCAN+rVV10": 7.9, "HSE06-D3(BJ)": 8.3, "rev-vdW-DF2": 9.0, "RPBE": 8.6}, "spread_in_decades": 1.1}, {"celsius": 1000, "log10_per_second": {"r²SCAN+rVV10": 8.7, "HSE06-D3(BJ)": 9.1, "rev-vdW-DF2": 9.6, "RPBE": 9.3}, "spread_in_decades": 0.9}]}, {"of": "Backwards from the path's end over saddle 1. ", "rates": [{"celsius": 400, "log10_per_second": {"r²SCAN+rVV10": 5.3, "HSE06-D3(BJ)": 7.1, "rev-vdW-DF2": 6.4, "RPBE": 5.8}, "spread_in_decades": 1.8}, {"celsius": 600, "log10_per_second": {"r²SCAN+rVV10": 7.1, "HSE06-D3(BJ)": 8.5, "rev-vdW-DF2": 7.9, "RPBE": 7.4}, "spread_in_decades": 1.4}, {"celsius": 800, "log10_per_second": {"r²SCAN+rVV10": 8.2, "HSE06-D3(BJ)": 9.4, "rev-vdW-DF2": 8.9, "RPBE": 8.5}, "spread_in_decades": 1.2}, {"celsius": 1000, "log10_per_second": {"r²SCAN+rVV10": 9.0, "HSE06-D3(BJ)": 9.9, "rev-vdW-DF2": 9.6, "RPBE": 9.2}, "spread_in_decades": 0.9}]}]}, "notes": ["HSE06-D3(BJ)'s values are less sure, since the program warned of the surface before the step, saddle 1, saddle 2, saddle 3, saddle 4 and the path's end (dispersion reference change)."], "states": {"about": "All of these are r²SCAN+rVV10's, unless a key names another method. An atom's number is its place in the cell, and a bonded neighbour is any atom within about 1.3 times the sum of the covalent radii, which at a saddle can be a mere contact. Energies count from the surface before the step, with any arriving gas far away. An imaginary wavenumber is from DFT's curvature along a direction that the optimiser's model gave, so its size is a lower limit. Bader's charges are left out where their basins were doubtful, and on a slab with covalent bonds between like atoms, where their signs can mislead. Löwdin's are on another scale, and are too positive by the electrons that their orbitals miss, as their mean shows. Atoms' moments are Hirshfeld's. A slab's gap and edges are those of the whole thin slab at its k-points, surface states and underside included, so they aren't the material's own. Those points omit Γ, so they can overstate even the slab's gap, and serve only to compare states. The dipole is the whole cell's, and is positive where its positive end is on top.", "in_order": [{"state": "the surface before the step", "is": "a minimum", "energy_eV": 0.0, "bonded_neighbours_Å": {"Si8": "Si7 2.37, Si20 2.39, Si24 2.46, As145 2.40", "As145": "Si12 2.38, Si24 2.39, Si8 2.40"}, "loewdin_charges_e": {"Si8": 0.21, "As145": -0.02, "mean of all atoms": 0.04}, "moments_muB": {"cell": 1.0, "Si11": 0.55}, "gap_eV": {"r²SCAN+rVV10": 0.65, "HSE06-D3(BJ)": 1.01}, "band_edges_from_the_vacuum_eV": {"r²SCAN+rVV10": {"highest_filled": -5.25, "lowest_empty": -4.6}, "HSE06-D3(BJ)": {"highest_filled": -5.4, "lowest_empty": -4.4}}, "dipole_e_Å": -0.26}, {"state": "the path's start", "is": "a minimum", "energy_eV": 0.0}, {"state": "saddle 1", "is": "a saddle", "energy_eV": 1.1, "imaginary_wavenumber_per_cm": 87, "bonded_neighbours_Å": {"Si8": "As145 2.24, Si7 2.30, Si20 2.40, Si24 2.91", "As145": "Si8 2.24, Si24 2.42, Si20 2.92"}, "loewdin_charges_e": {"Si8": 0.29, "As145": -0.03, "mean of all atoms": 0.04}, "moments_muB": {"cell": 1.0, "As145": 0.3, "Si8": 0.16}, "gap_eV": {"r²SCAN+rVV10": 0.4, "HSE06-D3(BJ)": 0.7}, "dipole_e_Å": -0.29, "other_bonds_since_the_reactants": "Si20–As145 formed, and Si12–As145 parted"}, {"state": "intermediate 1", "is": "a minimum", "energy_eV": 0.8, "other_bonds_since_the_reactants": "Si4–Si8 and Si20–As145 formed, and Si8–Si24 and Si12–As145 parted"}, {"state": "saddle 2", "is": "a saddle", "energy_eV": 1.0, "imaginary_wavenumber_per_cm": 92, "bonded_neighbours_Å": {"Si8": "Si7 2.33, Si4 2.74, Si20 2.79, As145 2.39", "As145": "Si8 2.39, Si24 2.39, Si20 2.41"}, "loewdin_charges_e": {"Si8": 0.11, "As145": -0.09, "mean of all atoms": 0.04}, "moments_muB": {"cell": 1.0, "Si7": 0.3, "Si4": 0.21}, "gap_eV": {"r²SCAN+rVV10": 0.4, "HSE06-D3(BJ)": 0.64}, "dipole_e_Å": -0.27, "other_bonds_since_the_reactants": "Si4–Si8 and Si20–As145 formed, and Si8–Si24 and Si12–As145 parted"}, {"state": "intermediate 2", "is": "a minimum", "energy_eV": 0.99, "other_bonds_since_the_reactants": "Si4–Si8 and Si20–As145 formed, and Si8–Si24 and Si12–As145 parted"}, {"state": "saddle 3", "is": "a saddle", "energy_eV": 1.1, "imaginary_wavenumber_per_cm": 112, "bonded_neighbours_Å": {"Si8": "Si7 2.28, As145 2.46", "As145": "Si20 2.38, Si24 2.39, Si8 2.46"}, "loewdin_charges_e": {"Si8": 0.08, "As145": -0.07, "mean of all atoms": 0.04}, "moments_muB": {"cell": 1.0, "Si8": 0.33, "As145": 0.14, "Si7": 0.12}, "gap_eV": {"r²SCAN+rVV10": 0.32, "HSE06-D3(BJ)": 0.57}, "dipole_e_Å": -0.3, "other_bonds_since_the_reactants": "Si20–As145 formed, and Si8–Si20, Si8–Si24 and Si12–As145 parted"}, {"state": "intermediate 3", "is": "a minimum", "energy_eV": 0.7, "other_bonds_since_the_reactants": "Si7–As145 and Si20–As145 formed, and Si8–Si20, Si8–Si24 and Si12–As145 parted"}, {"state": "saddle 4", "is": "a saddle", "energy_eV": 0.9, "imaginary_wavenumber_per_cm": 97, "bonded_neighbours_Å": {"Si8": "Si7 2.33, As145 2.52", "As145": "Si20 2.39, Si24 2.45, Si7 2.50, Si8 2.52"}, "loewdin_charges_e": {"Si8": 0.11, "As145": -0.05, "mean of all atoms": 0.04}, "moments_muB": {"cell": 1.0, "Si8": 0.39, "Si3": 0.16}, "gap_eV": {"r²SCAN+rVV10": 0.38, "HSE06-D3(BJ)": 0.65}, "dipole_e_Å": -0.26, "other_bonds_since_the_reactants": "Si7–As145 and Si20–As145 formed, and Si8–Si20, Si8–Si24 and Si12–As145 parted"}, {"state": "the path's end", "is": "a minimum", "energy_eV": 0.06, "bonded_neighbours_Å": {"Si8": "Si3 2.29, Si4 2.37, Si7 2.65", "As145": "Si20 2.38, Si24 2.39, Si7 2.44"}, "loewdin_charges_e": {"Si8": 0.16, "As145": -0.1, "mean of all atoms": 0.04}, "moments_muB": {"cell": 1.0, "Si7": 0.33, "Si4": 0.12}, "gap_eV": {"r²SCAN+rVV10": 0.41, "HSE06-D3(BJ)": 0.69}, "dipole_e_Å": -0.22, "other_bonds_since_the_reactants": "Si3–Si8, Si4–Si8, Si7–As145 and Si20–As145 formed, and Si8–Si20, Si8–Si24, Si8–As145 and Si12–As145 parted"}]}, "structures": {"about": "Positions in Å of the reacting groups and the atoms that hold them, with the vacuum along +z. The slab is periodic in its plane, so two bonded atoms may be printed a cell apart. The minima and saddles are r²SCAN+rVV10's.", "the path's start": "Si3 8.54 0.03 14.63; Si4 10.75 0.06 15.39; Si7 8.00 3.78 15.42; Si8 10.31 3.91 14.95; Si12 10.45 7.45 14.97; Si20 11.23 1.93 13.97; Si24 11.34 5.70 13.60; As145 11.63 5.63 15.97", "saddle 1": "Si3 8.56 0.02 14.62; Si4 10.77 0.00 15.40; Si7 7.75 3.76 15.43; Si8 10.01 3.50 15.11; Si12 10.79 7.57 15.38; Si20 11.19 1.79 13.91; Si24 11.34 5.79 13.91; As145 12.14 4.09 15.43", "saddle 2": "Si3 8.46 -0.03 14.56; Si4 10.63 0.23 15.29; Si7 8.11 3.65 15.14; Si8 9.98 2.74 16.18; Si12 10.83 7.54 15.35; Si20 11.28 2.00 13.83; Si24 11.31 5.72 13.89; As145 11.88 3.84 15.26", "saddle 3": "Si3 8.61 0.03 14.68; Si4 10.84 0.06 15.39; Si7 8.18 3.77 15.09; Si8 9.54 2.84 16.67; Si12 10.83 7.53 15.38; Si20 11.28 1.86 13.87; Si24 11.23 5.72 13.89; As145 11.34 3.78 15.28", "saddle 4": "Si3 8.63 0.11 14.83; Si4 10.92 0.03 15.39; Si7 8.26 3.77 14.99; Si8 9.18 2.70 16.84; Si12 10.81 7.55 15.42; Si20 11.24 1.75 13.80; Si24 11.18 5.76 13.90; As145 10.76 3.68 15.13", "the path's end": "Si3 8.10 -0.05 14.93; Si4 10.66 0.21 15.17; Si7 8.53 3.55 15.17; Si8 9.04 1.31 16.51; Si12 10.82 7.55 15.33; Si20 11.30 1.99 13.79; Si24 11.25 5.74 13.85; As145 10.95 3.83 15.26"}, "notes_on_the_results": {"doubts": ["The program warned of the lowest product in HSE06-D3(BJ) (dispersion reference change)."]}, "run_times": ["relaxations with the learned potential PET-MAD and D3(BJ), 5 runs (145 atoms): 63 to 186 s each on 8 vCPUs (AMD EPYC, Intel Xeon).", "r²SCAN+rVV10 relaxation in our DFT code, with the learned potential PET-MAD choosing the steps, 4 runs (145 atoms): 163 to 419 s each on 16 vCPUs (AMD EPYC).", "r²SCAN+rVV10 single point in our DFT code, with a search for lower electronic states, 13 runs (145 atoms): 104 to 526 s each on 16 vCPUs (AMD EPYC, Intel Xeon).", "search for the step's paths with the learned potential PET-MAD and D3(BJ) (145 atoms): 8,016 s on 16 vCPUs (AMD EPYC).", "r²SCAN+rVV10 search for saddles and their ends in our DFT code, with the learned potential PET-MAD choosing the steps (145 atoms): 11,009 s on 16 vCPUs (AMD EPYC).", "rev-vdW-DF2 single point in our DFT code, with a search for lower electronic states, 2 runs (145 atoms): 121 to 138 s each on 16 vCPUs (AMD EPYC).", "RPBE single point in our DFT code, with a search for lower electronic states, 2 runs (145 atoms): 92 to 121 s each on 16 vCPUs (AMD EPYC).", "HSE06-D3(BJ) single point in our DFT code, with a search for lower electronic states, 2 runs (145 atoms): 24 to 26 s each on one H200.", "rev-vdW-DF2 single points on 5 structures in our DFT code, with a search for lower electronic states (145 atoms): 912 s on 16 vCPUs (AMD EPYC).", "RPBE single points on 5 structures in our DFT code, with a search for lower electronic states (145 atoms): 637 s on 16 vCPUs (AMD EPYC).", "HSE06-D3(BJ) single points on 5 structures in our DFT code, with a search for lower electronic states (145 atoms): 104 s on one H200.", "r²SCAN+rVV10 force constants by finite differences in our DFT code, 6 runs (145 atoms): 953 to 1,294 s each on 16 vCPUs (AMD EPYC, Intel Xeon)."]}